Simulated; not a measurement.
{"formula": "Na2WMoO6", "space_group": "P2_1/c", "property": "magnetic ground state among collinear orders", "method": {"name": "r²SCAN+U (U = 3 eV on W and 2.7 eV on Mo)", "program": "dft", "known_error": "On oxides and halides with a U in our tests, it told rightly whether a magnet has a net moment or is an antiferromagnet in 158 of 184, missed measured ordered moments by 0.3 μB on average, and gave an order to 10 of 11 that really have none. Its competing phases and elements may have used any of our builds. Put on one zero, their energies agreed within 0.13 meV per atom in nine of ten, but about one magnetic run in fifty ended in another state."}, "notes": ["The moments are spins alone, and a site's is that within a sphere whose radius is about 0.4 of its atom's shortest bond. That holds only a third to three quarters of a 4d or 5d ion's spin.", "The values with spin–orbit coupling rest on a further run, with no atom moved and the spins started along c. All the others leave it out.", "The gap in r²SCAN+U may be too narrow, but a U on Mo or W can also open a gap in a crystal that is really a metal."], "caution": "Some of these results are doubtful; see the notes after them.", "structure": {"cell": {"a": 5.427, "b": 5.502, "c": 9.403, "beta": 125.31}, "sites": [["Na", "4e", 0.2557, 0.026, 0.7498], ["W", "2a", 0, 0, 0], ["Mo", "2d", 0.5, 0, 0.5], ["O", "4e", 0.1786, 0.0113, 0.2459], ["O", "4e", 0.2447, 0.7192, 0.0345], ["O", "4e", 0.3094, 0.2053, 0.0352]], "relaxed_in": "r²SCAN+U (U = 3 eV on W and 2.7 eV on Mo)", "starting_structure": "a calculated one from the Open Quantum Materials Database"}, "values": {"magnetic_order": "antiferromagnetic", "kind_of_order_is_decided_in_this_method": true, "net_moment_μB_per_formula_unit": 0.0, "site_moments_μB": {"W": [0.07, -0.07, 0.01, -0.01], "Mo": [1.04, -1.04, 0.97, -0.97]}, "with_spin_orbit": {"sizes_of_spin_moments_μB": {"Mo": 1.0}}, "without_it_on_the_same_k_points": {"sizes_of_spin_moments_μB": {"Mo": 1.01}}, "list_of_orders": [{"order": "spins opposed in all of the Mo–Mo pairs at 5.42 Å, half at 5.45 Å and none at 5.50 Å", "energy_meV_per_magnetic_atom": -156}, {"order": "the ground state's order (spins opposed in all of the Mo–Mo pairs at 5.42 Å, half at 5.45 Å and all at 5.50 Å)", "energy_meV_per_magnetic_atom": -152}, {"order": "spins opposed in none of the Mo–Mo pairs at 5.42 Å, half at 5.45 Å and all at 5.50 Å", "energy_meV_per_magnetic_atom": -151}, {"order": "spins opposed in none of the Mo–Mo pairs at 5.42 Å, all at 5.45 Å and none at 5.50 Å", "energy_meV_per_magnetic_atom": -100}, {"order": "parallel spins", "energy_meV_per_magnetic_atom": 0}]}, "ground_state": {"method": "r²SCAN+U", "program": "dft", "energy_above_hull_meV_per_atom": 28}, "notes_on_the_results": {"notes": ["By their coarse meshes of k-points, the list's energies can be several meV off.", "Spins are opposed in all of the Mo–Mo pairs at 5.43 Å and in half at 5.45 Å. The spins form alternating (1 1 −1) layers, 3.9 Å apart.", "This is the lowest state found from nine collinear starts. The list's distances and energies, per Mo, are from rougher runs with fewer k-points, on the structure relaxed from parallel spins. With the two compared states relaxed and with the full k-points, this state lies 16.4 meV per Mo below parallel spins. The order that is lowest in the list has no final run to set against this one, so the pattern of the opposed spins is in doubt. The list leaves out further states, from −147 up.", "The list's differences are far larger than the final runs', so its states probably have other fillings of the orbitals, and those differences aren't couplings of the spins.", "The electrons with a U may settle in several states, and this is the lowest that a search found in this cell."]}}